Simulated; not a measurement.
{"formula": "La2AgAu4Ge3", "space_group": "P-4m2", "property": "electric field gradients and quadrupole couplings", "method": {"name": "r²SCAN", "program": "dft", "known_error": "These runs use's own PAW data, which differ from the ground state's."}, "notes": ["The gradients are for atoms at rest. Vzz is the tensor's principal value of largest size. A coupling is the size of eQVzz/h, for the isotope's tabulated quadrupole moment Q (Stone, IAEA, INDC(NDS)-0833, 2021). A site's number counts its element's sites in the structure's order.", "Spin–orbit coupling is left out, which can move the gradients at and beside Au. In our tests it moved some heavy elements' by next to nothing, and Bi's in Bi₂Se₃ by over half."], "caution": "Some of these results are doubtful; see the notes after them.", "values": {"sites": {"La": {"Vzz_1e21_V_per_m2": 3.02, "asymmetry": 0.17, "isotope": "139La", "quadrupole_coupling_size_MHz": 15.0, "highest_NQR_line_MHz": 3.21}, "Ag": {"Vzz_1e21_V_per_m2": 5.38, "asymmetry": 0.0}, "Au1": {"Vzz_1e21_V_per_m2": -11.7, "asymmetry": 0.0, "Vzz_axis": "along c", "isotope": "197Au", "quadrupole_coupling_size_MHz": 155, "highest_NQR_line_MHz": 77.3}, "Au2": {"Vzz_1e21_V_per_m2": -8.83, "asymmetry": 0.0, "Vzz_axis": "along c", "isotope": "197Au", "quadrupole_coupling_size_MHz": 117, "highest_NQR_line_MHz": 58.4}, "Au3": {"Vzz_1e21_V_per_m2": 13.7, "asymmetry": 0.23, "Vzz_axis": "at right angles to c", "isotope": "197Au", "quadrupole_coupling_size_MHz": 181, "highest_NQR_line_MHz": 91.3}, "Ge1": {"Vzz_1e21_V_per_m2": -3.16, "asymmetry": 0.0, "isotope": "73Ge", "quadrupole_coupling_size_MHz": 15.0, "highest_NQR_line_MHz": 2.5}, "Ge2": {"Vzz_1e21_V_per_m2": -1.77, "asymmetry": 0.95, "isotope": "73Ge", "quadrupole_coupling_size_MHz": 8.4, "highest_NQR_line_MHz": 1.29}}}, "structure": {"cell": {"a": 4.483, "c": 10.614}, "sites": [["La", "2g", 0, 0.5, 0.2576], ["Ag", "1a", 0, 0, 0], ["Au", "1c", 0.5, 0.5, 0.5], ["Au", "1d", 0, 0, 0.5], ["Au", "2g", 0, 0.5, 0.8642], ["Ge", "1b", 0.5, 0.5, 0], ["Ge", "2g", 0, 0.5, 0.631]], "relaxed_in": "r²SCAN", "starting_structure": "a calculated one from the Alexandria database"}, "ground_state": {"method": "r²SCAN", "program": "dft", "energy_above_hull_meV_per_atom": 35, "magnetic_order": "none"}, "notes_on_the_results": {"notes": ["By Löwdin's projections in the DFT code, Au1's d orbitals hold 9.60 electrons, and dxy + dx²−y² − (dxz + dyz)/2 − dz² is +0.04, with z along the axis of Vzz; Au2's d orbitals hold 9.59 electrons, and dxy + dx²−y² − (dxz + dyz)/2 − dz² is +0.03, with z along the axis of Vzz; Au3's d orbitals hold 9.59 electrons, and dxy + dx²−y² − (dxz + dyz)/2 − dz² is −0.05, with z along the axis of Vzz. These counts move charge from anions to cations, so they compare only between sites with like neighbours, and to about 0.03 electron. A positive imbalance makes Vzz more positive, but uneven p orbitals, which aren't counted, often outweigh it.", "The gradient at Au1, Au2 and Au3 is less sure than the known error says. Those of linear gold(I) were 11 to 38% too small, and those of square-planar gold(III) up to 1.9 mm/s off, most of all where the measured one is near zero.", "At La, Ag, Ge1 and Ge2, a coarser mesh of k-points may change the gradient by up to a quarter, or by 0.04 × 10²¹ V/m² where it is small.", "Where the asymmetry is near 1, Vzz's sign and axis say little."]}, "run_times": {"this_property": ["r²SCAN single point with electric field gradients (10 atoms, 1,960 k-points): 3.7 min on 4 vCPUs (Intel Xeon).", "r²SCAN single point with electric field gradients on a coarser k-mesh as a check (10 atoms, 864 k-points): 2.6 min on 4 vCPUs (Intel Xeon).", "r²SCAN single point (10 atoms, 432 k-points): 99 s on 4 vCPUs (Intel Xeon).", "Together these used 32 vCPU-minutes."]}}